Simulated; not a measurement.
{"property": "XPS core-level shifts at a defect", "host": "4H-SiC", "formula": "SiC", "space_group": "P6_3mc", "defect": "Mg on a site of Si next to N on a site of C", "symbol": "Mg_Si–N_C(-1)", "charge": -1, "series": ["Core-level shifts of Mg in 4H-SiC", "Core-level shifts of N in 4H-SiC", "Core-level shifts of the host's atoms around a guest on a site of Si next to N on a site of C in 4H-SiC"], "method": "Every value is calculated by DFT, and not measured, in the plane-wave PAW program VASP 6.6.1. The cell has 160 sites, on a lattice from r²SCAN in our DFT code, with one mean-value k-point, a cutoff of 410 eV and the PAW files C, Mg_GW, N and Si_GW. The start is the lowest state of this charge in an earlier search of many sites, shapes and spins, in r²SCAN and HSE06. Its relaxation is in the meta-GGA r²SCAN, as a closed shell. That state's bonds, charges and core levels are used to choose at most three atoms, within 5.5 Å of the defect. On that structure, r²SCAN, the screened hybrid HSE06 and the GGA PBEsol give each one's binding energy as the difference of two total energies (ΔSCF), without and with a whole core hole. Its electron leaves the cell, the valence electrons relax, and the atoms and the other core electrons are held. The hole has no spin, and there is no spin–orbit coupling. Such an energy holds a constant of the PAW file, so only its shift is given, from a reference in the same supercell. Our own code aligns each cell with the perfect one by its far atoms' core levels, and takes out the potential of a charged defect's images, as Kumagai and Oba's point charges (Phys. Rev. B 89, 195205) in the crystal's calculated static permittivity. Bader charges are from critic2, with the smooth valence density summed in the whole density's basins, so they can differ from all-electron ones. The warm-ups start from neutral atoms' density, which in a charged cell draws a harmless warning from VASP's mixer (BRMIX).", "definitions": "A positive shift is to a higher binding energy. It's that between two peaks of one sample, with one Fermi level, in the limit of few defects. A defect that moves the Fermi level also moves all the peaks together, which isn't counted. A charged defect's own potential is counted, with no screening by free carriers or by a nearby defect of the other sign. The initial-state part is from the Kohn–Sham core level in the ground state, and the screening part is the rest, which is negative where the electrons screen the hole better than at the reference. The final state is the one that an SCF with a closed shell reached, and there are no satellites, widths or intensities. Few atoms lie beside a dilute defect, so a shift doesn't show that its peak could be seen. A small v is a vacancy.", "lab_check": "This method missed its lab check, whose mark was a mean miss of 25%. On 36 shifts of a host's atom with one or two known bonds changed, r²SCAN's mean miss was 0.63 eV, or 56% of the measured shifts' mean size (59% in HSE06 and 52% in PBEsol). Of the 34 that were measured at 0.3 eV or more, it gave 33 the right sign and 1 almost no shift, but it gave the smaller shift of Si–H in silicon the wrong sign. All are lines of O, C, Si, Ge or As, so no metal's line was checked, and none was measured at a lone defect in a bulk crystal. They are of the same bond at a surface, at an interface or in a film, where its strain, screening and charge differ. Our shift was too large in 13 of the 14 where our defect was charged (mostly O–H), and too small in 15 of the 22 where it was neutral. On 6 shifts between two forms of a guest, mostly in heavily doped or implanted samples, r²SCAN's mean miss was 2.55 eV (89%), with every sign right. Most of that miss is from two shifts in SiO₂ between forms of opposite charge, which it made about 2.5 times too large.", "known_error": "In our tests in r²SCAN, a cell about twice as large moved 35 shifts at 16 charged defects by a mean 0.02 eV (1.5% of their mean size) and at most 0.08, and 12 shifts at 6 neutral ones by a mean 0.04 eV (6%) and at most 0.15, at a deep defect in silicon. A cutoff of 600 eV with harder PAW files for the light elements moved 20 shifts by a mean 0.01 eV (0.7%). Like atoms' core levels in the perfect cells differ by up to 0.04 eV, and mostly by under 0.01, so a shift of under 0.1 eV means little. Searching 61 defects again, with three times the random moves, found a lower state at 7 of their 183 stable charges (4%).", "notes": ["In our test on one pair of gas molecules, the frozen core of this PAW file for Mg made the Mg 2p shift 13% larger than all-electron ΔSCF's in PySCF.", "In our tests on a few gas molecules, the frozen core of this PAW file for Si made Si 2p shifts about 10% larger than all-electron ΔSCF's in PySCF with bonds to F or Cl, and about 20% with bonds to O."], "lines": [{"line": "Mg 2p", "atom": "Mg1", "which": "the defect's own Mg", "neighbours_in_r²SCAN": "3 C at 2.07 to 2.09 Å and 1 N at 2.09 Å", "Bader_charge_in_r²SCAN_e": 1.57, "against": "the line of Mg_Si(-2) in the same crystal", "shift_eV": {"r²SCAN": 0.99, "HSE06": 1.0, "PBEsol": 0.94}, "agreement_between_methods": "The three methods agree on the sign. They span 0.06 eV, or 6% of their mean size.", "parts_in_r²SCAN_eV": {"initial_state": 0.9, "screening": 0.09}, "alignment_and_images_included_in_r²SCAN_eV": 0.34, "reference_sites_in_r²SCAN": [{"neighbours": "4 C at 2.08 to 2.10 Å", "Bader_charge_e": 1.56}]}, {"line": "N 1s", "atom": "N2", "which": "the defect's own N", "neighbours_in_r²SCAN": "3 Si at 1.82 Å and 1 Mg at 2.09 Å", "Bader_charge_in_r²SCAN_e": -2.32, "against": "the line of N_C(+1) in the same crystal", "shift_eV": {"r²SCAN": -1.65, "HSE06": -1.68, "PBEsol": -1.6}, "agreement_between_methods": "The three methods agree on the sign. They span 0.08 eV, or 5% of their mean size.", "parts_in_r²SCAN_eV": {"initial_state": -1.89, "screening": 0.24}, "alignment_and_images_included_in_r²SCAN_eV": -0.7, "reference_sites_in_r²SCAN": [{"neighbours": "4 Si at 1.91 to 1.92 Å", "Bader_charge_e": -2.29}]}, {"line": "Si 2p", "atom": "Si3", "which": "the Si whose bonds the defect changes most, or one of several such, which is on or near a site of its own, 1.8 Å from the nearest part of the defect", "neighbours_in_r²SCAN": "1 N at 1.82 Å and 3 C at 1.87 to 1.88 Å", "Bader_charge_in_r²SCAN_e": 2.79, "against": "the line of Si on the same kind of site in the perfect crystal", "shift_eV": {"r²SCAN": 0.26, "HSE06": 0.26, "PBEsol": 0.22}, "shift_from_the_mean_line_of_all_its_sites_eV": {"r²SCAN": 0.25, "HSE06": 0.24, "PBEsol": 0.2}, "agreement_between_methods": "The three methods agree on the sign. They span 0.04 eV, or 16% of their mean size.", "parts_in_r²SCAN_eV": {"initial_state": 0.18, "screening": 0.08}, "alignment_and_images_included_in_r²SCAN_eV": -0.36, "reference_sites_in_r²SCAN": [{"is_this_atom's": true, "share": 0.5, "neighbours": "4 C at 1.88 to 1.89 Å", "Bader_charge_e": 2.74, "shift_from_the_mean_eV": -0.02}, {"share": 0.5, "neighbours": "4 C at 1.89 to 1.90 Å", "Bader_charge_e": 2.73, "shift_from_the_mean_eV": 0.02}]}], "structure_in_r²SCAN": {"shape": "One Mg lies on a 4-fold site of Si, with 3 C at 2.07 to 2.09 Å and 1 N at 2.09 Å. One N lies on a 4-fold site of C, with 3 Si at 1.82 Å and 1 Mg at 2.09 Å. Those two atoms are 2.09 Å apart. The site of Si that holds Mg is of kind 1 of 2, which has 4 C at 1.88 to 1.89 Å in the perfect crystal. The site of C that holds N is of kind 1 of 2, which has 4 Si at 1.88 to 1.90 Å in the perfect crystal.", "largest_force_eV_per_Å": 0.03, "triplet_above_the_closed_shell_at_this_structure_and_k_point_eV": 2.73, "nearest_and_most_shifted_atoms": {"columns": "atom, x, y and z (Å from the defect's middle), Bader charge (e), and initial-state shift (eV; C 1s, Mg 2p, N 1s and Si 2p) from its own site in the perfect crystal, or for one of the defect's own atoms from its reference", "rows": ["Mg1 0.860 -0.494 0.336 +1.57 +0.90", "N2 -0.860 0.495 -0.336 -2.32 -1.89", "Si3 -2.235 -0.478 0.350 +2.79 +0.18", "Si4 -0.699 2.171 0.352 +2.79 +0.16", "Si5 -0.702 0.406 -2.151 +2.79 +0.16", "C6 0.859 -2.460 -0.321 -2.76 -1.61", "C7 2.565 0.489 -0.320 -2.76 -1.62", "C8 0.860 -0.494 2.423 -2.75 -1.52", "C9 -2.219 3.060 -0.255 -2.74 -0.26", "C10 -3.770 0.397 -0.255 -2.74 -0.23", "C11 -2.221 -0.495 -2.774 -2.74 -0.17", "C12 -0.679 2.170 -2.774 -2.74 -0.18", "C13 -2.194 -2.253 -0.262 -2.73 -0.18", "C14 -2.198 -0.487 2.233 -2.73 -0.19", "Si15 0.863 -2.308 -2.129 +2.74 -0.62", "Si16 2.433 0.410 -2.128 +2.74 -0.63", "Si17 2.387 -3.171 0.356 +2.75 -0.64", "Si18 2.435 2.157 0.360 +2.75 -0.62", "Si19 3.946 -0.476 0.357 +2.75 -0.64"]}, "references": {"Mg_Si(-2)": "One Mg lies on a 4-fold site of Si, with 4 C at 2.08 to 2.10 Å. The site of Si that holds Mg is of kind 1 of 2, which has 4 C at 1.88 to 1.89 Å in the perfect crystal.", "N_C(+1)": "One N lies on a 4-fold site of C, with 4 Si at 1.91 to 1.92 Å. The site of C that holds N is of kind 1 of 2, which has 4 Si at 1.88 to 1.90 Å in the perfect crystal."}, "primitive_cell_Å": ["3.0779 0.0000 0.0000", "-1.5390 2.6655 0.0000", "0.0000 0.0000 10.0772"], "supercell_matrix": [[0, 4, 0], [2, -1, -1], [-5, -2, 0]], "nearest_image_Å": 12.3}, "run_times": ["r²SCAN relaxation in VASP, with core levels and a triplet's single point, 3 runs (160 atoms): 338 to 731 s each on 16 vCPUs (AMD EPYC, Intel Xeon).", "r²SCAN relaxation of the perfect cell in VASP, with core levels and Bader charges (160 atoms): 369 s on 16 vCPUs (AMD EPYC).", "r²SCAN single point in VASP, and its Bader charges in critic2, 4 runs (160 atoms): 139 to 254 s each on 16 vCPUs (AMD EPYC, Intel Xeon).", "r²SCAN single points without a core hole and with each, in VASP, from a semilocal warm-up, 5 runs (160 atoms): 234 to 1,103 s each on 16 vCPUs (AMD EPYC, Intel Xeon).", "HSE06 single point without a core hole, in VASP, from a semilocal warm-up, 4 runs (160 atoms): 381 to 729 s each on 16 vCPUs (AMD EPYC).", "HSE06 single point with a core hole, in VASP, from a semilocal warm-up, 9 runs (160 atoms): 397 to 755 s each on 16 vCPUs (AMD EPYC, Intel Xeon).", "PBEsol single points without a core hole and with each, in VASP, from a semilocal warm-up, 5 runs (160 atoms): 136 to 306 s each on 16 vCPUs (AMD EPYC, Intel Xeon).", "PBEsol single point without a core hole, in VASP, from a semilocal warm-up (160 atoms): 72 s on 16 vCPUs (AMD EPYC)."]}